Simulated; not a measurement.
{"title": "A matched pair for the selective deposition of Ru: Ru(EtCp)(dmpd), with no inhibitor, on Si₃N₄ and on SiO₂", "precursor": "Ru(EtCp)(dmpd) [(2,4-dimethylpentadienyl)(ethylcyclopentadienyl)ruthenium]", "co-reactant": "H₂ [hydrogen]", "series": ["Selective deposition: Ru(EtCp)(dmpd) [(2,4-dimethylpentadienyl)(ethylcyclopentadienyl)ruthenium], with no inhibitor, on two surfaces. The first is each member in turn, and the second is amorphous SiO₂ with 4.1 OH per nm²", "Selective deposition: each precursor, with no inhibitor, on two surfaces. The first is amorphous Si₃N₄ with 4.3 NH₂ and 4.3 NH per nm², and the second is amorphous SiO₂ with 4.1 OH per nm²"], "method": "Plane-wave PAW DFT, on periodic slabs. Learned potentials quenched any glass and proposed the poses and paths, and r²SCAN+rVV10 refined the lowest, so it gives the structures, bond lengths and charges. The other functionals' energies are single points on those structures, with hybrids only where the slab has a gap. A lower pose or path may exist, and only a few sorts of first reaction were searched.", "known_errors": "Such calculations failed our test of whether they predict a measured selectivity. A kinetic rule, which we fixed beforehand, turned their energies into a call of growth on one surface, on the other, or with no selectivity. It was right for 22 of 50 published cases (44%), where always saying “no selectivity” is right for 25. Of the 25 selective cases it got 6 and had 3 backwards, and it called 9 of the other 25 selective. Where all the functionals agreed it was right for 19 of 38. On 24 further cases it got 11, as does that same guess. This tests the slabs, the energies and that rule together, and says nothing of any one energy's accuracy. The simpler comparisons of rates that are given here weren't tested themselves, and neither they nor the methods' agreement should be read as a forecast of whether or where a film grows. Each surface is one small, ideal patch, which is taken to stay as it is. A rate is that of the most reactive site that was found, however scarce, so a face with few such sites can seem as reactive as one with many. Steps, grain boundaries, dirt, later reactions, the precursor's decomposition in the gas and the growth of nuclei are left out, so a ratio of first steps' rates isn't a film's selectivity. This method's transition states missed our check against measurements: r²SCAN+rVV10 put 18 of 19, mostly of small molecules on silicon and metals, lower against the gas than experiments do, and was off by 0.38 eV on average (76% of their mean size, or 3.7 decades in a rate at 250 °C), and rev-vdW-DF2 by 0.30 eV (59%). A second check judged r²SCAN+rVV10's mean errors by pass marks that we fixed beforehand. Its measurements are mostly of small molecules, and its desorptions mostly of weakly bound ones, near 200 K. The 55 free-energy barriers to desorption from metals were 22% off, mostly too high, which passes, but is no better than guessing one value for all (rev-vdW-DF2 was 30% off, mostly too low, and misses). Without Au and Ag r²SCAN+rVV10's error is 32%, which would miss. The 31 on bare oxides and graphite were 18% off, which passes (rev-vdW-DF2 was 29% off, and misses). The 20 prefactors of desorption were 1.5 decades off, mostly too high, which only just passes, but is no better than guessing one value for all. The 16 free-energy barriers to a first reaction on metals were 26% off, mostly too low, which misses (rev-vdW-DF2 was 26% off, mostly too low, and misses). The 14 free-energy barriers to a layer's decomposition on metals were 51% off, mostly too high, which misses, and is no better than guessing one value for all (rev-vdW-DF2 was 50% off, and misses). The worst was four times too high, in a perfect layer that left its fragments no free site, and 3 more layers gave no value. The 10 chances that a precursor reacts at a collision were 4.2 decades off, too high in 8, which misses, and is no better than guessing one value for all (rev-vdW-DF2 was 4.0 decades off, too high in 8, and misses). About half of those references are our estimates from the dose that saturates a face, whereas the calculation is for its best site. The 12 chances that H₂ or CH₄ reacts at a collision with a metal were 1.6 decades off, too high in 12, which passes (rev-vdW-DF2 was 1.0 decades off, too high in 10, and passes). The 43 full layers' densities were 27% off, which misses. On metals the outcome was right for 42 of 43 molecules that react on heating, and 18 of 27 that leave whole, which misses. Another 5 of its slowest cases hadn't ended. No rate was checked for a precursor of Mo, Ru or Hf, on a native oxide, or for any precursor on a layer. The Si₃N₄ slab isn't in its lowest form. The values here count from the slab as it was prepared, unless they say otherwise. The SiO₂ slab isn't in its lowest form. The values here count from the slab as it was prepared, unless they say otherwise.", "definitions": "Energies are electronic ones, in eV, with no zero-point term. A binding energy, a top and a reaction energy count from the surface and the molecule apart, and are negative where they lie lower. A reaction's top is its highest saddle, or what stands in for one, and its products may lie higher still. Its barrier is that top above the whole molecule's bound state, as it's given. No barrier was searched between that state and the gas or a path's start, so the desorption barrier is taken as the binding's size. A reaction's values are those of the site where its path was followed, and its product may lie lower at another. A table of the fastest reaction's rates takes each method's own fastest at each temperature. A star marks what is bound to the surface, and ·H a molecule or ligand that has taken up a hydrogen.", "rates": {"about": "Rates are by transition-state theory, from each named method's energies on r²SCAN+rVV10's structures, with a value for each temperature. The spread is the range of the methods' logarithms. rev-vdW-DF2 and optB88-vdW are close kin, so their agreement shows little. Gases are ideal, with their translation, rigid rotation, symmetry number and spin. Calculated vibrations are r²SCAN+rVV10's harmonic ones, of the whole molecule and of the surface's light atoms that it engages. A small imaginary one counts as real, and any under 50 cm⁻¹ is raised to that. Estimated vibrations come from a rule of ours, which turns a gas's rigid motions into soft vibrations and is fitted to calculated ones, so their prefactors are only typical ones. On 919 calculated states, most of them outside that fit, it misses the free energy's thermal part by 12% on average (about 13-fold in a rate at 280 °C), and by far more with bulky ligands, so it's shifted to match a like calculated state where there is one. Where H₂ meets a precursor's fragment, the estimate for a top or an added product is instead the median of the like calculated ones, which misses those by 7% on average. Every site is taken to cover 0.2 nm², to match the calculated one, to ignore its neighbours and to trap each molecule that strikes it while it's empty. Desorption follows from that by detailed balance. “At once” marks a constant over kT/h, about 10¹³ s⁻¹, where this theory fails and no spread is given. A reaction's rate is how fast an unreacted site is converted for good, if that were its only reaction. A product can fall back until its by-product leaves, or until a further step uses it up, which is assumed to take a second. Only the time that a site spends unreacted is counted, so a rate can exceed that step's. The rate includes the wait for a molecule, so it can't exceed the collisions, and methods that all reach that limit may still differ on the barrier. Tunnelling, other conformers and a weakly bound molecule's free gliding are left out, so the spread isn't the whole error. These are single steps on an ideal face, and not rates of growth.", "celsius": [150, 250, 350], "pressures_Pa": {"precursor": 10, "co-reactant": 100}}, "surfaces": {"Si₃N₄": {"is": "amorphous Si₃N₄ with 4.3 NH₂ and 4.3 NH per nm²", "note": "This is one patch of 1.2 nm² of one glass, whose sites differ from each other and from other patches'. Its top has tetrahedra that share an edge, which may be unusually reactive.", "slab's_band_edges_from_the_vacuum_eV": {"r²SCAN+rVV10": {"highest_filled": -4.53, "lowest_empty": -0.76}, "HSE06-D3(BJ)": {"highest_filled": -5.15, "lowest_empty": -0.75}}}, "SiO₂": {"is": "amorphous SiO₂ with 4.1 OH per nm²", "note": "This is one patch of 1.5 nm² of one glass, whose sites differ from each other and from other patches'. It has strained small rings, and hollows about 5 Å deep.", "slab's_band_edges_from_the_vacuum_eV": {"r²SCAN+rVV10": {"highest_filled": -8.15, "lowest_empty": -1.93}, "HSE06-D3(BJ)": {"highest_filled": -9.09, "lowest_empty": -1.75}}}}, "precursor_on_the_clean_surfaces": {"Si₃N₄": {"cell": "1.16 nm², 105 atoms before the gas, 1×1 k-points and 510 eV", "whole_molecule": {"shortest_distances_Å": {"its C to the face's H": 2.32}, "bader_charge_of_the_bound_molecule_e": 0.0, "binding_energy_eV": {"r²SCAN+rVV10": -0.96, "rev-vdW-DF2": -0.83, "optB88-vdW": -1.12, "HSE06-D3(BJ)": -1.09, "ωB97M-V": -1.1, "spread": "0.29 eV (30%)"}, "vibrations": "calculated", "desorption": {"log10_prefactor_per_second_at_250_C": 18.1, "log10_rate_constant_per_second": {"r²SCAN+rVV10": [7.9, 9.9, 11.2], "rev-vdW-DF2": [9.5, 11.2, 12.3], "optB88-vdW": [6.1, 8.4, 9.9], "HSE06-D3(BJ)": [6.4, 8.7, 10.2], "ωB97M-V": [6.4, 8.6, 10.1], "spread": [3.4, 2.8, 2.4]}}}, "fastest_reaction_by_r²SCAN+rVV10_at_250_C": {"equation": "N–H* + Ru(EtCp)(dmpd) → N–Ru(EtCp)* + Hdmpd", "doubts": ["Its rate, and any one energy for its whole equation, let the by-product leave as the product takes its settled form, which has more bonds to the face. No barrier to that was searched for, so the rate is an upper limit.", "Some of these results are doubtful; see the notes after them."], "sort": "exchange of its dmpd with the face's N–H", "lengths_at_its_top_Å": {"N–H, parting": 1.01, "H–C, forming": 2.37, "Ru–N, forming": 3.11}, "barrier_eV": {"r²SCAN+rVV10": 1.27, "rev-vdW-DF2": 1.25, "optB88-vdW": 1.18, "HSE06-D3(BJ)": 1.33, "ωB97M-V": 1.58, "spread": "0.40 eV (31%)"}, "top_eV": {"r²SCAN+rVV10": 0.31, "rev-vdW-DF2": 0.41, "optB88-vdW": 0.06, "HSE06-D3(BJ)": 0.24, "ωB97M-V": 0.49, "spread": "0.43 eV (139%)"}, "vibrations": "calculated", "log10_prefactor_per_second_at_250_C": 13.5, "notes_on_the_results": {"doubts": ["Its saddle is very loose, or another motion's.", "On its path the molecule comes near its periodic image, so the values include that contact."]}}, "log10_rate_of_the_fastest_reaction_per_site_per_second": {"r²SCAN+rVV10": [-7.1, -4.9, -3.8], "rev-vdW-DF2": [-6.7, -5.3, -4.6], "optB88-vdW": [-4.0, -2.4, -1.8], "HSE06-D3(BJ)": [-5.3, -3.8, -3.1], "ωB97M-V": [-7.3, -6.0, -5.2], "spread": [3.3, 3.6, 3.4]}, "other_reactions": [{"equation": "N–H* + Ru(EtCp)(dmpd) → N–Ru(dmpd)* + EtCpH", "doubts": ["Some of these results are doubtful; see the notes after them."], "r²SCAN+rVV10": {"top_eV": 1.1, "the_same_with_the_product_settled_to_a_lower_form_which_the_rates_do_not_use_eV": 1.32}, "notes_on_the_results": {"doubts": ["On its path the molecule comes near its periodic image, so the values include that contact."]}}]}}, "co_reactant_on_what_the_precursor_leaves_at_250_C": {"Si₃N₄": {"the_fragment": "It's the product of N–H* + Ru(EtCp)(dmpd) → N–Ru(EtCp)* + Hdmpd. The fragment is taken as given. By r²SCAN+rVV10 at 250 °C and 10 Pa it forms at 10^-4.9 s⁻¹ for each site. That first reaction has doubts of its own. An atom that is called the face's may be the fragment's.", "cell": "1.16 nm², 121 atoms before the gas, 1×1 k-points and 510 eV", "doubts": ["Some of these results are doubtful; see the notes after them."], "whole_molecule": {"shortest_distances_Å": {"its H to the face's Ru": 1.71}, "its_most_stretched_bond": "H–H, by 18%", "bader_charge_of_the_bound_molecule_e": -0.05, "binding_energy_eV": {"r²SCAN+rVV10": -0.22, "rev-vdW-DF2": -0.15, "optB88-vdW": -0.14, "HSE06-D3(BJ)": -0.21, "ωB97M-V": -0.18, "spread": "0.08 eV (36%)"}, "vibrations": "calculated", "desorption": {"log10_rate_constant_per_second": {"r²SCAN+rVV10": ["at once", "at once", "at once"], "rev-vdW-DF2": ["at once", "at once", "at once"], "optB88-vdW": ["at once", "at once", "at once"], "HSE06-D3(BJ)": ["at once", "at once", "at once"], "ωB97M-V": ["at once", "at once", "at once"]}}}, "fastest_reaction_by_r²SCAN+rVV10_at_250_C": {"equation": "Ru(EtCp)* + H₂ → RuH(EtCp)* + H*, with that H on an atom that held the fragment", "doubts": ["Some of these results are doubtful; see the notes after them."], "sort": "scission of its H–H bond across the fragment's bond to the face", "lengths_at_its_top_Å": {"H–H, parting": 0.96, "H–N, forming": 1.5, "Ru–H, forming": 1.75}, "bader_charge_of_the_gas's_atoms_at_its_end_e": 0.07, "barrier_eV": {"r²SCAN+rVV10": 0.92, "rev-vdW-DF2": 0.97, "optB88-vdW": 1.01, "HSE06-D3(BJ)": 0.8, "ωB97M-V": 0.87, "spread": "0.21 eV (23%)"}, "top_eV": {"r²SCAN+rVV10": 0.69, "rev-vdW-DF2": 0.82, "optB88-vdW": 0.87, "HSE06-D3(BJ)": 0.59, "ωB97M-V": 0.68, "spread": "0.28 eV (41%)"}, "reaction_energy_eV": {"r²SCAN+rVV10": -0.3, "rev-vdW-DF2": -0.17, "optB88-vdW": -0.14, "HSE06-D3(BJ)": -0.38, "ωB97M-V": -0.4, "spread": "0.26 eV (87%)"}, "vibrations": "calculated", "log10_prefactor_per_second_at_250_C": 12.9, "notes_on_the_results": {"doubts": ["An approximate top stands in for its transition state, so its rate is rough. By r²SCAN+rVV10 at 250 °C its product mostly falls back, so its rate rests on the assumed further step, and would be higher if that is quicker.", "Its saddle is DFT's version of a proposed path's top, and wasn't joined to the reactants and the product, so a higher one may lie on the way."]}}, "log10_rate_of_the_fastest_reaction_per_site_per_second": {"r²SCAN+rVV10": [-8.5, -8.8, -8.9], "rev-vdW-DF2": [-10.0, -10.0, -10.0], "optB88-vdW": [-10.4, -10.3, -10.2], "HSE06-D3(BJ)": [-7.6, -8.0, -8.3], "ωB97M-V": [-7.3, -7.8, -8.1], "spread": [3.1, 2.5, 2.1]}, "other_reactions": [{"equation": "Ru(EtCp)* + H₂ → RuH* + EtCpH", "doubts": ["Some of these results are doubtful; see the notes after them."], "r²SCAN+rVV10": {"top_eV": 0.67, "reaction_energy_with_the_by_product_in_the_gas_eV": 3.06, "the_same_with_the_product_settled_to_a_lower_form_which_the_rates_do_not_use_eV": 2.76}, "notes_on_the_results": {"doubts": ["At 250 °C its product mostly falls back.", "One of its bonds parts where no saddle was located, so its saddle is that of another stage."]}}], "notes_on_the_results": {"doubts": ["The face has rearranged under the bound molecule, in that 1 of its Ru–N bonds parted. The binding includes that, and no barrier to it was searched for.", "D3's coefficients for Ru switch near these structures, by a step of about 0.13 eV for each such atom, so HSE06-D3(BJ)'s values are less sure."]}}, "SiO₂": {"the_fragment": "It's the product of O–H* + Ru(EtCp)(dmpd) → O–Ru(EtCp)* + Hdmpd. The fragment is taken as given. By r²SCAN+rVV10 at 250 °C and 10 Pa it forms at 10^-3.0 s⁻¹ for each site. That first reaction has doubts of its own. An atom that is called the face's may be the fragment's.", "whole_molecule": {"shortest_distances_Å": {"its H to the face's Ru": 1.74}, "its_most_stretched_bond": "H–H, by 15%", "bader_charge_of_the_bound_molecule_e": -0.03, "binding_energy_eV": {"r²SCAN+rVV10": -0.43, "rev-vdW-DF2": -0.35, "optB88-vdW": -0.35, "HSE06-D3(BJ)": -0.4, "ωB97M-V": -0.42, "spread": "0.08 eV (19%)"}, "vibrations": "calculated", "desorption": {"log10_prefactor_per_second_at_250_C": 15.3, "log10_rate_constant_per_second": {"r²SCAN+rVV10": [11.4, 12.1, 12.6], "rev-vdW-DF2": [12.3, 12.9, "at once"], "optB88-vdW": [12.3, 12.9, "at once"], "HSE06-D3(BJ)": [11.7, 12.4, 12.8], "ωB97M-V": [11.4, 12.2, 12.7], "spread": [0.9, 0.8, null]}}}, "fastest_reaction_by_r²SCAN+rVV10_at_250_C": {"equation": "Ru(EtCp)* + H₂ → RuH* + EtCpH", "doubts": ["Some of these results are doubtful; see the notes after them."], "sort": "transfer of its hydrogen to the fragment's EtCp", "lengths_at_its_top_Å": {"H–H, parting": 2.65, "H–C, forming": 2.07, "Ru–H, forming": 1.59}, "barrier_eV": {"r²SCAN+rVV10": 1.5, "rev-vdW-DF2": 1.35, "optB88-vdW": 1.42, "HSE06-D3(BJ)": 1.62, "ωB97M-V": 1.79, "spread": "0.44 eV (29%)"}, "top_eV": {"r²SCAN+rVV10": 1.08, "rev-vdW-DF2": 1.01, "optB88-vdW": 1.07, "HSE06-D3(BJ)": 1.22, "ωB97M-V": 1.37, "spread": "0.36 eV (33%)"}, "reaction_energy_with_the_by_product_in_the_gas_eV": {"r²SCAN+rVV10": 3.79, "rev-vdW-DF2": 3.8, "optB88-vdW": 3.93, "HSE06-D3(BJ)": 3.65, "ωB97M-V": 3.51, "spread": "0.42 eV (11%)"}, "the_same_with_the_product_settled_to_a_lower_form_which_the_rates_do_not_use_eV": {"r²SCAN+rVV10": 2.72, "rev-vdW-DF2": 3.04, "optB88-vdW": 3.13, "HSE06-D3(BJ)": 2.62, "ωB97M-V": 2.64, "spread": "0.51 eV (19%)"}, "desorption_barrier_of_the_by_product_eV": {"r²SCAN+rVV10": 3.89, "rev-vdW-DF2": 3.82, "optB88-vdW": 3.94, "HSE06-D3(BJ)": 3.64, "ωB97M-V": 3.35, "spread": "0.59 eV (15%)"}, "vibrations": "calculated and estimated", "log10_prefactor_per_second_at_250_C": 12.9, "notes_on_the_results": {"doubts": ["By r²SCAN+rVV10 at 250 °C its product mostly falls back, so its rate rests on the assumed further step, and would be higher if that is quicker.", "Its saddle is very loose, or another motion's."]}}, "log10_rate_of_the_fastest_reaction_per_site_per_second": {"r²SCAN+rVV10": [-10.3, -10.3, -10.3], "rev-vdW-DF2": [-11.1, -11.0, -11.0], "optB88-vdW": [-11.2, -11.1, -11.1], "HSE06-D3(BJ)": [-11.8, -11.3, -11.2], "ωB97M-V": [-13.6, -12.8, -12.5], "spread": [3.3, 2.5, 2.2]}, "other_reactions": [{"equation": "Ru(EtCp)* + H₂ → RuH(EtCp)* + H*, with that H on an atom that held the fragment", "doubts": ["Some of these results are doubtful; see the notes after them."], "r²SCAN+rVV10": {"top_eV": 0.44, "reaction_energy_eV": 0.41}, "notes_on_the_results": {"doubts": ["At 250 °C its product mostly falls back.", "Its product is only a shoulder just past the saddle, and no settled form of it was found."]}}]}}, "comparison": {"about": "These are calculated steps on ideal slabs, and no forecast of whether or where a film grows, even where the methods agree. A rule that we built on such steps called 22 of 50 published cases of selective deposition rightly (44%), where always saying “no selectivity” gets 25. What follows comes from the same states as the rates above. The precursor's uptake is how often an empty site gains it for at least a second. Where the bound molecule stays that long, every collision is assumed to count, less any that a calculated saddle before that state turns back. Otherwise it's the collisions times the chance of its likeliest reaction that leaves its central atom there. It has a range where a product can fall back or carry that atom off, or where the whole molecule, if it ignored its neighbours, would fill most sites but leaves within a second, as the further step that uses that state up takes a second or no time. Where r²SCAN+rVV10 has a by-product leave within that second, its calculated exit is the further step, and gives no range.", "log10_of_the_precursor's_uptake_on_Si₃N₄_over_that_on_SiO₂": {"r²SCAN+rVV10": ["-11.2 to -3.5", -1.9, -2.1], "rev-vdW-DF2": ["-10.8 to -1.4", -1.4, -2.1], "optB88-vdW": ["-8.2 to -3.9", -2.2, -2.4], "HSE06-D3(BJ)": ["-9.5 to -1.4", -1.6, -2.1], "ωB97M-V": ["-11.5 to -4.8", -5.0, -5.1], "spread": [3.4, 3.6, 3.0]}, "at_250_C": "By r²SCAN+rVV10, on Si₃N₄ the precursor is taken up by reacting (N–H* + Ru(EtCp)(dmpd) → N–Ru(EtCp)* + Hdmpd), at about 10^-5 s⁻¹. On Si₃N₄ part of that reaction's way has no calculated top, so the rate may be too high. On Si₃N₄ that reaction may have an easier way than the one that is given, so the rate may be too low. On SiO₂ the precursor is taken up by reacting (O–H* + Ru(EtCp)(dmpd) → O–Ru(EtCp)* + Hdmpd), at very roughly 10^-3 s⁻¹. On SiO₂ the top is approximate, so the rate is rough. Its calculated uptake is at least tenfold faster on SiO₂ by all 5 methods."}, "run_times": {"about": "Measured hours of all the calculations that this pair draws on, most of which other records share. A card is a GPU.", "programs": ["dft", "dft", "PET-MAD-S 1.6.0", "dft-python", "simple-dftd3 1.7"], "r²SCAN+rVV10": {"core_hours": 693.78, "card_hours": 0.72}, "rev-vdW-DF2": {"core_hours": 21.1}, "optB88-vdW": {"core_hours": 22.64}, "HSE06-D3(BJ)": {"core_hours": 60.22, "card_hours": 0.15}, "ωB97M-V": {"core_hours": 188.57, "card_hours": 0.45}, "searches, and other runs": {"core_hours": 331.81, "card_hours": 0.36}}}